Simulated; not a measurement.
{"series": "MoSi₂N₄ in alternating (ABA) stacking", "what_changes": "the number of layers", "about": "These values are gathered from the members' own records, and the series may have further members that aren't given here. A pair of members is compared in the methods that have both. The methods disagree on it if two put it in opposite orders, each by more than any stated margin, and it's otherwise too close to tell if one is within that margin. Signs are counted likewise. A percentage is null where the mean size is within the margin. Agreement between methods doesn't show that they're right.", "quantities": [{"quantity": "the potential's step, in mV", "methods_and_checks": ["Plane-wave PAW DFT in VASP, for free-standing layers with static nuclei, each in its method's own structure. Any values in HSE06 or the RPA are instead single points on the r²SCAN+rVV10 structures. Each layer's type of structure is assumed, and it may never have been made in that form. A stacking's letters are its planes' sites from the bottom, with capitals for the anions and a space between layers. A step is the electrostatic potential in the vacuum above less that below. r²SCAN+rVV10's steps are 10% off measured ones in bilayers and 20% in thicker stacks, for BN and dichalcogenides. It puts MoS₂'s above those of WS₂, MoSe₂ and WSe₂, where the one study of all four puts it lowest. Binding energies and gaps weren't checked against measurements. "], "members": [{"member": "3 layers, as AbBcBbA BcCaCcB AbBcBbA", "r²SCAN+rVV10": 0.0, "LDA": 0.0, "HSE06-D3(BJ)": 0.0}, {"member": "3 layers, as AbBcBbA CaAbAaC AbBcBbA", "r²SCAN+rVV10": 0.0, "LDA": 0.0, "HSE06-D3(BJ)": 0.0}, {"member": "4 layers, as AbBcBbA BcCaCcB AbBcBbA BcCaCcB", "r²SCAN+rVV10": 130.2, "LDA": 135.3, "HSE06-D3(BJ)": 126.1}], "agreement": {"margin": 2.0, "all methods": {"on_each_member's_sign": {"agree": 1, "disagree": 0, "too_close_to_tell": 2}, "on_each_pair's_order": {"agree": 2, "disagree": 0, "too_close_to_tell": 1}}, "LDA against r²SCAN+rVV10": {"on_each_member's_sign": {"agree": 1, "disagree": 0, "too_close_to_tell": 2}, "on_each_pair's_order": {"agree": 2, "disagree": 0, "too_close_to_tell": 1}, "mean_difference": 1.7, "mean_absolute_difference_as_percent_of_the_mean_size": 3.9, "mean_absolute_difference_in_changes_between_members_as_percent_of_their_mean_size": 3.9}, "HSE06-D3(BJ) against r²SCAN+rVV10": {"on_each_member's_sign": {"agree": 1, "disagree": 0, "too_close_to_tell": 2}, "on_each_pair's_order": {"agree": 2, "disagree": 0, "too_close_to_tell": 1}, "mean_difference": -1.37, "mean_absolute_difference_as_percent_of_the_mean_size": 3.1, "mean_absolute_difference_in_changes_between_members_as_percent_of_their_mean_size": 3.1}}}, {"quantity": "the binding energy per interface, in meV/Å²"}, {"quantity": "the gap, in eV", "methods_and_checks": ["Plane-wave PAW DFT in VASP, for free-standing layers with static nuclei, each in its method's own structure. Any values in HSE06 or the RPA are instead single points on the r²SCAN+rVV10 structures. Each layer's type of structure is assumed, and it may never have been made in that form. A stacking's letters are its planes' sites from the bottom, with capitals for the anions and a space between layers. A step is the electrostatic potential in the vacuum above less that below. r²SCAN+rVV10's steps are 10% off measured ones in bilayers and 20% in thicker stacks, for BN and dichalcogenides. It puts MoS₂'s above those of WS₂, MoSe₂ and WSe₂, where the one study of all four puts it lowest. Binding energies and gaps weren't checked against measurements. "], "members": [{"member": "3 layers, as AbBcBbA BcCaCcB AbBcBbA", "r²SCAN+rVV10": 1.754, "LDA": 1.584, "HSE06": 2.234}, {"member": "3 layers, as AbBcBbA CaAbAaC AbBcBbA", "r²SCAN+rVV10": 1.746, "LDA": 1.575, "HSE06": 2.226}, {"member": "4 layers, as AbBcBbA BcCaCcB AbBcBbA BcCaCcB", "r²SCAN+rVV10": 1.739, "LDA": 1.571, "HSE06": 2.219}], "agreement": {"margin": 0.01, "all methods": {"on_each_member's_sign": {"agree": 3, "disagree": 0}, "on_each_pair's_order": {"agree": 1, "disagree": 0, "too_close_to_tell": 2}}, "LDA against r²SCAN+rVV10": {"on_each_member's_sign": {"agree": 3, "disagree": 0}, "on_each_pair's_order": {"agree": 1, "disagree": 0, "too_close_to_tell": 2}, "mean_difference": -0.17, "mean_absolute_difference_as_percent_of_the_mean_size": 9.7, "mean_absolute_difference_in_changes_between_members_as_percent_of_their_mean_size": null}, "HSE06 against r²SCAN+rVV10": {"on_each_member's_sign": {"agree": 3, "disagree": 0}, "on_each_pair's_order": {"agree": 1, "disagree": 0, "too_close_to_tell": 2}, "mean_difference": 0.48, "mean_absolute_difference_as_percent_of_the_mean_size": 27.5, "mean_absolute_difference_in_changes_between_members_as_percent_of_their_mean_size": null}}}]}